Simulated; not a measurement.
{"formula": "Ba3Pa2PuAs6", "space_group": "C2/m", "property": "band gap", "method": {"name": "HSE06, without phonons or spin–orbit coupling", "program": "dft", "known_error": "In our tests HSE06 closed several narrow gaps, of up to 0.3 eV, and an optical one of 0.75 eV. A zero can also be false where the real crystal has a lower symmetry."}, "notes": ["The run keeps the crystal's symmetry, so it could miss a gap that needs orbitals or charges to order.", "The remaining notes are on the crystal's structure and ground state.", "Few compounds of Pa have been made, so a missing competing phase is likelier than usual.", "A partly filled 5f shell has several states in r²SCAN, and a calculation can end in one that is up to 0.1 eV per atom above the lowest, with another gap and another ranking of the magnetic orders. In our tests, r²SCAN's volumes for metals with moments on plutonium ran from 6% too small to 10% too large.", "The ground state's moments on plutonium are the spins alone, without the orbital moments that spin–orbit coupling brings. The real moments on plutonium, and their order, may be quite different, and in many such metals they vanish.", "DFT can miss strong correlation in the 5f bands of protactinium and plutonium, so the real states at the Fermi level may be quite different.", "r²SCAN+rVV10 can give a metal moments that are too large, or that the real one lacks, and can choose the wrong order."], "caution": "The crystal's structure or ground state is in some doubt; see the notes after the results.", "structure": {"cell": {"a": 7.471, "b": 12.942, "c": 7.833, "beta": 108.54}, "sites": [["Ba", "2a", 0, 0, 0], ["Ba", "4g", 0, 0.3363, 0], ["Pa", "4h", 0, 0.1671, 0.5], ["Pu", "2d", 0, 0.5, 0.5], ["As", "4i", 0.2227, 0, 0.7042], ["As", "8j", 0.241, 0.3276, 0.7057]], "relaxed_in": "r²SCAN+rVV10", "starting_structure": "a calculated one from the Alexandria database"}, "values": {"band_gap_eV": 0.0}, "ground_state": {"method": "r²SCAN+rVV10", "program": "dft", "energy_above_hull_meV_per_atom": 3, "band_gap_eV": 0.0, "band_gap_with_spin_orbit_eV": 0.0, "magnetic_order": "ferromagnetic", "kind_of_order_is_decided_in_this_method": false}, "notes_on_the_results": {"notes": ["Neither spin has a gap at the Fermi level in HSE06.", "The remaining notes are on the crystal's structure and ground state.", "The magnetic order is undecided, since the lowest states are too close to rank with confidence."]}, "run_times": {"this_property": ["HSE06 single point with band energies (12 atoms, 45 k-points, bands at 10 k-points, spin-polarised): 20 min on 16 vCPUs (AMD EPYC).", "HSE06 single point with band energies (12 atoms, 45 k-points, bands at 10 k-points, spin-polarised): 11 min on 32 vCPUs (Intel Xeon).", "PBEsol+U single point, 3 runs (12 atoms, 8 k-points, spin-polarised): 49 s to 5.4 min each on 4 vCPUs (Intel Xeon), summing to 7.2 min.", "PBEsol+U search for the lowest filling of the orbitals (12 atoms, 8 k-points, spin-polarised, light settings): 84 s on 4 vCPUs (Intel Xeon).", "Together these used 12 vCPU-hours."]}}